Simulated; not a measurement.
{"material": "amorphous SiO₂/largely crystalline HfO₂ with an oxide layer of 75% Yb and 25% In", "family": "dipole layers between amorphous silica and largely crystalline hafnia", "design": {"dopant": "Yb", "codopant": "In", "share": 25}, "added_cations_1e14_per_cm2": {"In": 1.81, "Yb": 5.44}, "method": "Learned potentials made this structure. NEP89 quenched the two films, and PET-MAD relaxed them, and then, with every mass set to 25 u, melted the middle of the stack at 5000 K, held it at 3200 K for 4.5 ps, cooled it to 1400 K in 9 ps and then to 100 K, and relaxed it. r²SCAN in VASP at 420 eV (PAW, Γ point, dipole correction) then relaxed it for up to 12 steps, towards 0.12 eV/Å. Atoms tagged 0 stayed where the potentials put them, and those tagged 2 moved as one body. A threshold shift is the vacuum step of a blank, which is the same stack with a layer of HfO₂, less this stack's. The learned potential is poor for open 4f shells, so it melted Lu in place of Yb, and only the DFT relaxation tells the two apart. There Yb is trivalent, with its 4f electrons held in the core, so their levels are left out of the gap. Our DFT code has no PAW file of Eu, Gd or Yb with 4f in the core, so VASP calculated these cells. The undoped ones are our DFT code's.", "check_against_measurements": "This method missed its check: for six elements, differences between mean shifts were 0.32 V off, where 0.25 was allowed and predicting no change gives 0.44. That supports a large change's direction, and not its size. The other quantities are unchecked. No measured shift was compared for In. No measured shift was compared for Yb.", "limits": "There is no silicon channel, gate metal or fixed charge, and the layer was put at the interface by hand. The potentials have no explicit long-range electrostatics. PET-MAD's energies favour large dipoles more than r²SCAN's do, so it probably exaggerates differences between layers. The slab's free faces can set its gap. The melt's height is fixed by an assumed volume for each oxide, which the added thickness mostly repeats.", "note": "This is one small glass. Its step scatters from glass to glass by 0.6 to 1.2 V, depending on the layer, so only the mean of many is a prediction. A state's shares are of its weight inside VASP's PAW spheres, and another division would give other shares.", "zero_of_the_shifts": "The blank only adds HfO₂ to HfO₂, which should shift nothing, yet its vacuum step lies 0.26 ± 0.05 V from that of the stack with no layer, for an unknown cause. So the zero of these shifts is unsure by about that much, and those from the blank were mostly more negative than the measured ones. This layer's mean shift is negative from the blank and positive from the stack with no layer, so the calculation doesn't show which way it moves a threshold.", "threshold_shift_of_all_cells_V": {"mean": -0.165, "standard_error": 0.072, "cells": 125, "mean_from_the_stack_with_no_layer": 0.103}, "r2SCAN": {"vacuum_step_hafnia_less_silica_eV": -1.184, "slab_gap_eV": 4.028, "highest_filled_state_shares": {"Si": 0.0, "O": 0.92, "Hf": 0.07, "In": 0.0, "Yb": 0.01}, "lowest_empty_state_shares": {"Si": 0.06, "O": 0.39, "Hf": 0.07, "In": 0.3, "Yb": 0.18}, "threshold_shift_V": -0.324, "largest_force_left_eV_per_angstrom": 0.236, "dopants": {"In": {"effective_coordination_number": 5.61, "oxygen_bond_angstrom": 2.173, "share_of_its_oxygens_on_Si": 0.64, "share_of_its_oxygens_on_Hf": 0.45}, "Yb": {"effective_coordination_number": 5.22, "oxygen_bond_angstrom": 2.177, "share_of_its_oxygens_on_Si": 0.4, "share_of_its_oxygens_on_Hf": 0.72}}, "Si_O_Si_bridges": 39, "oxygens_on_one_Si": 18, "O_O_bonds": 0}, "structure_from_the_learned_potentials": {"cell_angstrom": [10.5, 10.5, 29.0], "elements": "Si O O O O O O Si O Si O O Si O Si Si O O O O O O O Si O Si Si Si O Si O O Si O Si O O O Si Si O O O O O O Si Si O O O O O O Si Si O O O O O Si Si O O O O Si O Si O Si O Hf Hf O Hf Hf Hf O O Hf Hf O O Hf Hf O Hf O O O O O O O Hf O Hf Hf O O O Hf O O O O O O Hf O O Hf O O O Hf O O O Hf O O O Hf O Hf O O O O O O O Hf Hf O Hf Hf O O O O O O In O O O Yb O O O Yb O Yb Yb O Yb In O O Yb", "tags": "00010101010100010110011010101001110000010110100111100011001011001011111012222121222122121121212221111221221122111111122222211221112121211221211111111111111111111111", "positions_angstrom": [[4.192, 7.309, 6.227], [10.113, 2.678, 6.903], [5.676, 0.878, 5.105], [9.227, 5.369, 15.025], [7.445, 2.252, 6.611], [3.626, 8.506, 12.468], [2.158, 2.069, 6.382], [3.631, 10.195, 16.294], [2.629, 6.923, 6.0], [0.402, 0.855, 11.702], [1.363, 6.406, 8.328], [2.49, 5.606, 10.675], [7.486, 5.762, 8.562], [6.693, 7.176, 8.448], [5.198, 10.013, 5.924], [8.388, 0.343, 9.776], [8.448, 8.192, 6.361], [7.786, 5.029, 9.97], [8.637, 6.914, 11.435], [10.499, 6.681, 5.96], [5.989, 3.708, 5.237], [3.625, 3.273, 10.172], [0.896, 7.746, 10.526], [3.377, 1.341, 7.177], [8.375, 8.224, 13.731], [1.363, 6.176, 6.7], [8.907, 5.294, 16.629], [5.959, 2.256, 5.988], [5.951, 9.808, 12.574], [1.162, 3.162, 7.063], [6.44, 9.789, 6.946], [9.021, 4.578, 12.339], [1.193, 6.308, 9.934], [9.676, 0.021, 10.776], [8.837, 1.728, 7.208], [5.156, 6.067, 5.868], [8.263, 9.516, 8.764], [6.666, 4.734, 7.608], [5.213, 7.354, 9.065], [6.233, 0.749, 16.62], [4.788, 8.552, 5.321], [4.479, 0.332, 11.059], [4.754, 4.679, 11.976], [4.737, 2.256, 7.088], [7.14, 0.78, 10.759], [1.644, 3.34, 8.619], [6.424, 5.077, 6.014], [5.876, 0.831, 11.798], [9.347, 9.952, 18.497], [4.314, 4.121, 14.495], [10.208, 1.873, 12.674], [8.926, 6.031, 7.878], [8.643, 1.626, 8.816], [3.774, 10.405, 6.594], [5.294, 3.737, 13.192], [9.052, 5.397, 10.947], [4.245, 7.67, 7.825], [7.83, 5.786, 5.513], [4.827, 5.841, 9.646], [1.404, 4.589, 6.377], [7.791, 1.347, 19.882], [4.684, 9.268, 11.569], [8.938, 6.659, 6.368], [8.978, 0.225, 6.596], [2.962, 9.537, 17.65], [2.813, 1.052, 8.675], [10.468, 5.26, 10.226], [2.401, 2.317, 9.631], [1.452, 1.674, 10.761], [3.911, 4.849, 10.574], [0.353, 9.338, 16.554], [8.029, 9.513, 7.153], [2.699, 10.343, 15.005], [9.585, 1.547, 23.468], [4.337, 9.38, 22.367], [0.838, 7.942, 23.891], [6.086, 1.545, 23.469], [9.71, 0.812, 19.854], [9.585, 6.796, 23.467], [5.242, 1.846, 19.272], [2.587, 8.264, 22.075], [7.835, 9.383, 22.37], [2.586, 6.793, 23.464], [9.965, 4.681, 17.716], [0.832, 5.501, 23.834], [0.836, 4.13, 22.366], [9.515, 5.554, 19.734], [7.831, 5.503, 23.84], [8.143, 8.304, 18.281], [2.344, 7.348, 15.188], [7.837, 2.696, 23.894], [7.782, 6.618, 19.641], [6.086, 3.016, 22.079], [4.582, 1.03, 16.656], [7.837, 7.945, 23.895], [4.335, 7.942, 23.893], [7.834, 4.133, 22.368], [3.82, 3.938, 19.992], [6.094, 0.134, 19.779], [3.778, 2.795, 18.268], [4.749, 9.141, 20.202], [2.586, 3.013, 22.073], [4.334, 2.692, 23.893], [2.19, 8.785, 13.831], [7.831, 0.254, 23.843], [9.574, 0.294, 21.883], [4.72, 8.962, 16.023], [2.224, 7.195, 18.438], [0.838, 2.692, 23.892], [2.581, 0.289, 21.882], [2.578, 5.446, 19.59], [6.126, 7.731, 18.194], [7.35, 1.859, 17.013], [0.769, 3.072, 17.028], [2.216, 1.836, 17.499], [10.11, 1.982, 18.345], [8.824, 6.839, 16.992], [0.836, 9.38, 22.366], [9.584, 8.268, 22.079], [6.081, 0.293, 21.883], [0.832, 0.251, 23.836], [4.336, 4.131, 22.366], [2.582, 5.539, 21.881], [8.111, 4.152, 20.193], [0.466, 7.781, 13.567], [6.086, 6.794, 23.467], [6.08, 5.542, 21.881], [5.84, 4.961, 15.79], [0.789, 9.889, 20.142], [0.801, 4.637, 20.213], [4.336, 0.251, 23.838], [6.469, 10.18, 17.854], [6.087, 8.267, 22.079], [4.347, 6.508, 19.554], [9.573, 5.543, 21.882], [6.012, 7.304, 20.202], [4.157, 7.741, 17.719], [9.585, 3.018, 22.079], [2.586, 1.544, 23.466], [0.979, 8.848, 18.423], [4.335, 5.5, 23.837], [6.67, 0.353, 15.13], [6.403, 6.706, 14.894], [6.67, 4.262, 13.897], [5.596, 2.205, 12.62], [1.187, 4.024, 15.202], [6.624, 8.82, 14.833], [7.51, 9.107, 20.228], [1.019, 10.053, 12.439], [9.968, 2.227, 15.681], [9.817, 7.918, 15.361], [8.223, 9.084, 16.306], [5.211, 3.682, 17.295], [10.112, 7.461, 19.078], [9.171, 0.543, 16.627], [5.156, 8.4, 10.286], [6.992, 3.116, 18.7], [7.864, 6.134, 13.409], [2.391, 4.446, 17.742], [2.712, 5.367, 15.561], [10.02, 8.449, 11.867], [7.5, 4.592, 16.938], [4.41, 6.124, 16.612], [10.065, 3.451, 13.954]]}, "structure_after_r2SCAN": {"cell_angstrom": [10.5, 10.5, 29.0], "elements": "Si O O O O O O Si O Si O O Si O Si Si O O O O O O O Si O Si Si Si O Si O O Si O Si O O O Si Si O O O O O O Si Si O O O O O O Si Si O O O O O Si Si O O O O Si O Si O Si O Hf Hf O Hf Hf Hf O O Hf Hf O O Hf Hf O Hf O O O O O O O Hf O Hf Hf O O O Hf O O O O O O Hf O O Hf O O O Hf O O O Hf O O O Hf O Hf O O O O O O O Hf Hf O Hf Hf O O O O O O In O O O Yb O O O Yb O Yb Yb O Yb In O O Yb", "tags": "00010101010100010110011010101001110000010110100111100011001011001011111012222121222122121121212221111221221122111111122222211221112121211221211111111111111111111111", "positions_angstrom": [[4.192, 7.309, 6.227], [10.113, 2.678, 6.903], [5.676, 0.878, 5.105], [9.244, 5.548, 14.843], [7.445, 2.252, 6.611], [3.577, 8.594, 12.466], [2.158, 2.069, 6.382], [3.693, 10.51, 16.041], [2.629, 6.923, 6.0], [0.362, 0.89, 11.687], [1.363, 6.406, 8.328], [2.512, 5.621, 10.67], [7.486, 5.762, 8.562], [6.693, 7.176, 8.448], [5.198, 10.013, 5.924], [8.39, 0.344, 9.77], [8.448, 8.192, 6.361], [7.794, 4.978, 9.932], [8.664, 6.924, 11.274], [10.499, 6.681, 5.96], [5.989, 3.708, 5.237], [3.626, 3.274, 10.153], [0.917, 7.766, 10.5], [3.377, 1.341, 7.177], [8.488, 8.35, 13.484], [1.363, 6.176, 6.7], [8.916, 5.5, 16.443], [5.959, 2.256, 5.988], [5.922, 9.847, 12.554], [1.162, 3.162, 7.063], [6.44, 9.789, 6.946], [9.01, 4.62, 12.262], [1.218, 6.32, 9.928], [9.686, 0.051, 10.749], [8.837, 1.728, 7.208], [5.156, 6.067, 5.868], [8.263, 9.516, 8.764], [6.666, 4.734, 7.608], [5.213, 7.354, 9.065], [6.293, 1.055, 16.337], [4.788, 8.552, 5.321], [4.48, 0.363, 11.02], [4.799, 4.71, 11.896], [4.737, 2.256, 7.088], [7.138, 0.781, 10.742], [1.644, 3.34, 8.619], [6.424, 5.077, 6.014], [5.871, 0.875, 11.764], [9.375, 10.216, 18.13], [4.332, 4.235, 14.402], [10.157, 1.936, 12.621], [8.926, 6.031, 7.878], [8.643, 1.626, 8.816], [3.774, 10.405, 6.594], [5.319, 3.797, 13.132], [9.076, 5.392, 10.857], [4.245, 7.67, 7.825], [7.83, 5.786, 5.513], [4.831, 5.832, 9.592], [1.404, 4.589, 6.377], [7.785, 1.625, 19.59], [4.648, 9.301, 11.542], [8.938, 6.659, 6.368], [8.978, 0.225, 6.596], [3.005, 9.84, 17.38], [2.813, 1.052, 8.675], [10.515, 5.24, 10.195], [2.399, 2.314, 9.632], [1.457, 1.676, 10.768], [3.923, 4.85, 10.527], [0.394, 9.548, 16.2], [8.029, 9.513, 7.153], [2.745, 10.661, 14.765], [9.587, 1.866, 23.167], [4.34, 9.699, 22.066], [0.841, 8.26, 23.59], [6.088, 1.864, 23.167], [9.681, 1.025, 19.554], [9.587, 7.115, 23.166], [5.229, 2.107, 19.054], [2.589, 8.582, 21.773], [7.837, 9.702, 22.069], [2.589, 7.112, 23.163], [10.009, 4.927, 17.498], [0.835, 5.819, 23.532], [0.838, 4.448, 22.064], [9.51, 5.881, 19.477], [7.833, 5.822, 23.539], [8.122, 8.578, 18.017], [2.526, 7.673, 15.325], [7.84, 3.014, 23.593], [7.767, 6.938, 19.374], [6.089, 3.334, 21.778], [4.66, 1.332, 16.328], [7.84, 8.263, 23.593], [4.338, 8.26, 23.592], [7.837, 4.452, 22.067], [3.846, 4.286, 19.781], [6.103, 0.406, 19.488], [3.79, 3.105, 18.117], [4.757, 9.447, 19.946], [2.589, 3.332, 21.772], [4.336, 3.011, 23.591], [2.192, 8.962, 13.845], [7.834, 0.572, 23.542], [9.576, 0.612, 21.582], [4.777, 9.264, 15.746], [2.218, 7.513, 18.223], [0.841, 3.01, 23.591], [2.584, 0.608, 21.581], [2.577, 5.779, 19.353], [6.087, 8.08, 17.931], [7.374, 2.19, 16.74], [0.798, 3.307, 16.865], [2.271, 2.116, 17.334], [10.154, 2.278, 18.18], [8.806, 7.042, 16.805], [0.839, 9.698, 22.065], [9.587, 8.586, 21.778], [6.084, 0.611, 21.581], [0.835, 0.569, 23.534], [4.338, 4.449, 22.064], [2.585, 5.858, 21.58], [8.11, 4.483, 19.924], [0.637, 7.723, 13.527], [6.089, 7.112, 23.166], [6.082, 5.861, 21.58], [5.872, 5.147, 15.628], [0.776, 10.147, 19.852], [0.801, 4.966, 19.944], [4.339, 0.569, 23.537], [6.548, 10.498, 17.572], [6.09, 8.585, 21.778], [4.346, 6.804, 19.235], [9.576, 5.862, 21.58], [5.98, 7.604, 19.909], [4.111, 7.992, 17.367], [9.588, 3.336, 21.778], [2.589, 1.862, 23.164], [0.983, 9.138, 18.124], [4.338, 5.818, 23.536], [6.889, 0.6, 14.908], [6.435, 6.894, 14.675], [6.698, 4.369, 13.791], [5.605, 2.25, 12.582], [1.239, 4.242, 15.032], [6.658, 9.028, 14.594], [7.547, 9.432, 19.943], [0.958, 10.104, 12.472], [10.03, 2.44, 15.526], [9.822, 8.043, 15.183], [8.232, 9.239, 16.034], [5.23, 3.943, 17.141], [10.12, 7.763, 18.791], [9.091, 0.756, 16.27], [5.138, 8.385, 10.302], [7.003, 3.368, 18.486], [7.849, 6.231, 13.23], [2.402, 4.737, 17.529], [2.737, 5.594, 15.413], [10.052, 8.442, 11.858], [7.506, 4.831, 16.774], [4.477, 6.319, 16.396], [10.126, 3.605, 13.813]]}, "run_times": ["melt and quench of 2 cells with the learned potential PET-MAD, 64 runs (164 atoms): 4,088 to 6,541 s each on 4 vCPUs (AMD EPYC).", "r²SCAN relaxation in VASP, 127 runs (164 atoms): 902 to 9,894 s each on 16 vCPUs (AMD EPYC, Intel Xeon).", "HSE06 single point in VASP, 4 runs (164 atoms): 1,234 to 2,274 s each on 16 vCPUs (AMD EPYC).", "r²SCAN relaxation in VASP, with no result as it passed its time limit: 24,004 s on 16 vCPUs (AMD EPYC)."]}